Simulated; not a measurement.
{"formula": "Li2TiVO4", "space_group": "P2/m", "property": "effective masses", "method": {"name": "r²SCAN+U without spin–orbit coupling or phonons, as the bare bands' conductivity masses, averaged over each edge's carriers at 300 K", "program": "The DFT code and BoltzTraP2 26.3.1"}, "notes": ["A carrier's mass is the harmonic mean over directions.", "The distance to the next band is the least at one k-point, among the states within 0.1 eV of the edge.", "The moments are held in their order, which a real crystal may have lost at 300 K. Another order, even of nearly the same energy, can halve or double a heavy mass.", "Values are capped at 50 mₑ. A heavier mass is only rough, and the interpolation's noise can make it far too light.", "These masses can depend strongly on the U, and with the same U two codes differed by a quarter in one of our tests. Real carriers in such a crystal may hop as small polarons, which are left out.", "The remaining notes are on the crystal's structure and ground state.", "In our tests on oxides, the gap in r²SCAN with a U missed measured ones by 0.5 eV on average, and was about as often too wide as too narrow.", "r²SCAN+U can choose the wrong magnetic order, or give one to a crystal that really has none."], "caution": "Some of these results are doubtful; see the notes after them.", "values": {"electron_mass_mₑ": 1.6, "electron_masses_by_direction_mₑ": {"along b": 0.79, "at 2° from the normal to the bc plane": 2.5, "at 2° from c": 6.3}, "electron_density_of_states_mass_mₑ": 2.1, "effective_density_of_conduction_states_at_300_K_per_cm3": 7.7e+19, "distance_to_the_next_conduction_band_of_its_spin_eV": 0.63, "hole_mass_mₑ": 4.1, "hole_masses_by_direction_mₑ": {"along b": 2.1, "along [101]": 3.9, "along [10−1]": "over 50"}, "hole_density_of_states_mass_mₑ": 7.4, "effective_density_of_valence_states_at_300_K_per_cm3": 5.1e+20, "distance_to_the_next_valence_band_of_its_spin_eV": 0.12}, "structure": {"cell": {"a": 5.055, "b": 2.95, "c": 5.135, "beta": 108.31}, "sites": [["Li", "1a", 0, 0, 0], ["Li", "1e", 0.5, 0.5, 0], ["Ti", "1f", 0, 0.5, 0.5], ["V", "1g", 0.5, 0, 0.5], ["O", "2m", 0.2287, 0, 0.7301], ["O", "2n", 0.2417, 0.5, 0.2636]], "relaxed_in": "r²SCAN+U (U = 1.4 eV on Ti and 1 eV on V)", "starting_structure": "a calculated one from the Materials Project"}, "ground_state": {"method": "r²SCAN+U", "program": "dft", "energy_above_hull_meV_per_atom": 18, "magnetic_order": "antiferromagnetic", "kind_of_order_is_decided_in_this_method": false}, "notes_on_the_results": {"notes": ["Holes: 2.09 mₑ along b, 3.90 along [101] and 360 along [10−1], with a harmonic mean of 4.07. Their density-of-states mass, with all bands and valleys, is 7.42 mₑ. At the edge's own wavevector, the next band of its spin lies 0.26 eV lower. Among the states within 0.1 eV of the edge, that vertical distance falls to about 0.12 eV.", "The gap of these bands, 0.28 eV, is well under HSE06's, 0.90, but HSE06 can overstate the gaps of such compounds, so either may be the nearer.", "The real crystal may be a metal, without these band edges.", "The magnetic cell is twice as large as the crystal's primitive cell. That folds the bands, so the next band can be the same one, brought from another wavevector.", "The remaining notes are on the crystal's structure and ground state.", "Another structure of this formula, one from the Materials Project in space group P-1, lies 16 meV per atom below the crystal.", "The magnetic order is undecided, since the lowest states are too close to rank with confidence.", "Against the structure on which the magnetic orders were first compared, the lowest one's relaxation strains the crystal by up to 2.0% and shifts atoms by up to 0.05 Å."], "on_the_method": {"known_error": "We have no test on magnets or on bands as narrow as its holes', whose masses depend strongly on the functional and the U, and whose real carriers often hop as small polarons."}}, "run_times": {"this_property": ["r²SCAN+U single point with band energies, 5 runs (16 atoms, 320 k-points, spin-polarised): from 21 s (bands at 120 k-points) to 48 s (bands at 320 k-points) on 16 vCPUs (Intel Xeon), summing to 2.9 min.", "BoltzTraP2, band interpolation and Boltzmann transport (16 atoms, 8 bands, 633 irreducible k-points): 11 s on 4 vCPUs (AMD EPYC).", "Together these used 47 vCPU-minutes."]}}